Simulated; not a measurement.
{"formula": "Mg3Rh4Sb", "space_group": "R-3m", "property": "surface energy and work function", "of": {"face": "(0 0 0 1)", "terminations": ["Rh, with Sb at 0.84 Å beneath it as cut", "Mg, with Rh at 0.73 Å beneath it as cut"]}, "method": {"name": "r²SCAN on a slab", "program": "dft", "known_error": "In our r²SCAN tests, work functions were 0.2 eV too low on average and up to 0.7 (37 faces of 16 crystals), and five elements' mean surface energies within 21% of measurement; compounds' are untested."}, "notes": ["The surface stress is rough: in our test on one face of a metal, it went from 0.8 to 1.9 N/m with the mesh and the thickness.", "The cut breaks 29.7 Mg–Rh (2.74 to 2.76 Å), 17.8 Rh–Rh (3.11 Å) and 5.9 Rh–Sb (2.63 Å) bonds per nm², for the two new faces together.", "The slab's two sides differ, so its energy and stress are their means, and any pair of numbers is in the order of the terminations.", "The slab is bare and stoichiometric. A learned potential (PET-OMat) chose its cut and starting positions, from which r²SCAN relaxed it, with its middle held. A reconstruction may have been missed, and no other thickness was tried.", "The values leave out spin–orbit coupling."], "caution": "The crystal's structure or ground state is in some doubt; see the notes after the results.", "values": {"mean_surface_energy_J_per_m2": 1.8, "work_function_eV": [4.71, 3.59], "mean_tensile_surface_stress_averaged_over_directions_N_per_m": 1.5, "outer_atoms_move_out_from_slab_middle_A": [{"Rh": -0.22}, {"Mg": 0.03}]}, "structure": {"cell": {"a": 4.41, "c": 21.556}, "sites": [["Mg", "3a", 0, 0, 0], ["Mg", "6c", 0, 0, 0.2549], ["Rh", "6c", 0, 0, 0.1278], ["Rh", "6c", 0, 0, 0.378], ["Sb", "3b", 0, 0, 0.5]], "relaxed_in": "r²SCAN", "starting_structure": "a calculated one from the Alexandria database", "slab": {"atoms": 16, "thickness_A": 14.4, "surface_cell": {"a": 4.41, "b": 4.41, "gamma": 120.0}}}, "ground_state": {"method": "r²SCAN", "program": "dft", "energy_above_hull_meV_per_atom": 14, "magnetic_order": "none"}, "notes_on_the_results": {"notes": ["Another cut of this face gives 1.87 J/m², as the mean of its two sides.", "The remaining notes are on the crystal's structure and ground state.", "The crystal lies 14 meV per atom above another structure of this formula, one from our own calculations in space group Im-3m."]}, "run_times": {"this_property": ["The learned potential PET-OMat, first guess at the structure, which DFT may not use (8 atoms): 10 s on 4 vCPUs (Intel Xeon).", "The learned potential PET-OMat, screening and relaxations of candidate slabs, 3 runs (at most 112 atoms): from 27 s (1 face) to 1.8 min (15 faces) on 16 vCPUs (Intel Xeon), summing to 2.8 min.", "r²SCAN relaxation in a fixed cell, 4 runs (cell with vacuum): from 42 s (40 atoms, 25 k-points, 4 steps) to 2.2 min (48 atoms, 27 k-points, 5 steps) on 16 vCPUs (Intel Xeon), summing to 6.1 min.", "r²SCAN relaxation in a fixed cell (16 atoms, 81 k-points, cell with vacuum, 4 steps): 41 s on 4 vCPUs (Intel Xeon 6975P-C).", "r²SCAN single point, 7 runs: from 40 s (32 atoms, 104 k-points, cell with vacuum) to 2.3 min (16 atoms, 936 k-points) on 16 vCPUs, summing to 10 min.", "r²SCAN single point, 3 runs: from 48 s (16 atoms, 169 k-points, cell with vacuum) to 95 s (8 atoms, 1,920 k-points) on 4 vCPUs (Intel Xeon 6975P-C), summing to 3.3 min.", "Together these used 5.3 vCPU-hours.", "These runs were for 5 cuts of its faces together."]}}